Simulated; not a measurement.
{"formula": "CaLaGa3OS6", "space_group": "P2_1", "property": "orbital make-up of the electronic states", "method": {"name": "r²SCAN, with Löwdin's projections of the states", "program": "our DFT code", "known_error": "In our tests on 61 crystals, our DFT code and VASP agreed within 0.05 eV on a centre and 1 point on a share nine times in ten, but another choice of orbitals often changes a share by 10 to 60% of itself, and typically moves a centre by 0.1 eV, or by 0.3 for an early metal's d and 0.7 for a metal's p."}, "notes": ["Our DFT code projects the states on free atoms' orbitals, made orthogonal by Löwdin's method, and our own script averages over energy, so counts and shares are approximate.", "A shell's centre is the mean energy of the middle 80% of its filled states, over all its element's atoms, and its marks are the means around their 10% and 90% points. Its count includes its share of the bonds, so a formally empty shell has one too.", "Energies are from the valence-band top, and states are counted down to −12 eV, or −17 for Ga 4s. A shell may have gaps between its marks, so its centre is a mean and needn't be a level. Weight in a distant band can pull a mark far out, and the centre too.", "The shares of the highest filled and the lowest empty state are means over any states that are degenerate with them. Those within 0.3 eV can differ, since a flatter band nearby can outweigh that state.", "The rest of the states lies in shells that aren't named, such as most elements' outer s, or in no orbital, as between the atoms. Most metals' empty p shells aren't projected on, so their neighbours' counts and shares take in part of that weight.", "The empty d shell of Ca is projected on for the shares, and not for the counts.", "The d shells of Ca and La are wide enough to take in part of the neighbours' states, so their weight in the filled states can be too high.", "The f shell of La is empty in the free atom, so its count is mixed in from other states, and its weight in the filled states depends much on the projection.", "r²SCAN puts the empty f levels of La too low, so their share of the lowest empty states can be too high.", "The remaining notes are on the crystal's structure and ground state.", "The gap in r²SCAN is typically 20 to 30% too narrow, by our tests."], "caution": "Some of these results are doubtful; see the notes after them.", "values": {"filled_shells": {"La 5d": {"electrons_per_atom": 1.4, "centre_eV": -2.49, "lower_mark_eV": -8.5, "upper_mark_eV": -0.7}, "La 4f": {"electrons_per_atom": 0.2, "centre_eV": -1.46, "lower_mark_eV": -4.6, "upper_mark_eV": -0.3}, "Ga 4s": {"electrons_per_atom": 0.9, "centre_eV": -7.13, "lower_mark_eV": -12.8, "upper_mark_eV": -3.7}, "Ga 4p": {"electrons_per_atom": 1.4, "centre_eV": -4.67, "lower_mark_eV": -11.5, "upper_mark_eV": -1.4}, "O 2p": {"electrons_per_atom": 4.9, "centre_eV": -3.22, "lower_mark_eV": -5.7, "upper_mark_eV": -1.3}, "S 3p": {"electrons_per_atom": 4.7, "centre_eV": -1.72, "lower_mark_eV": -4.2, "upper_mark_eV": -0.4}}, "shares_within_0.3_eV_of_the_valence_band_top_percent": {"S 3p": 90, "Ca 3d": 3, "La 5d": 2, "O 2p": 2, "Ga 4p": 1, "La 4f": 1, "the rest": 2}, "shares_within_0.3_eV_of_the_conduction_band_bottom_percent": {"La 4f": 34, "La 5d": 24, "Ga 4s": 16, "S 3p": 8, "Ga 4p": 5, "Ca 3d": 2, "O 2p": 1, "the rest": 11}, "shares_of_the_highest_filled_state_percent": {"S 3p": 92, "Ca 3d": 2, "La 5d": 1, "Ga 4p": 1, "La 4f": 1, "O 2p": 1, "the rest": 2}, "shares_of_the_lowest_empty_state_percent": {"La 5d": 38, "Ga 4s": 28, "La 4f": 7, "S 3p": 7, "Ca 3d": 3, "Ga 4p": 2, "O 2p": 1, "the rest": 14}}, "structure": {"cell": {"a": 6.058, "b": 9.33, "c": 9.325, "beta": 90.11}, "sites": [["Ca", "2a", 0.0118, 0, 0.4059], ["La", "2a", 0.013, 0.3044, 0.1005], ["Ga", "2a", 0.4295, 0.0275, 0.1234], ["Ga", "2a", 0.4307, 0.2808, 0.3765], ["Ga", "2a", 0.5003, 0.1554, 0.7441], ["O", "2a", 0.2842, 0.1606, 0.2422], ["S", "2a", 0.2065, 0.7867, 0.6165], ["S", "2a", 0.2071, 0.5174, 0.8854], ["S", "2a", 0.2493, 0.2193, 0.5791], ["S", "2a", 0.2504, 0.488, 0.3196], ["S", "2a", 0.2541, 0.0852, 0.9141], ["S", "2a", 0.2521, 0.8232, 0.1857]], "relaxed_in": "r²SCAN", "starting_structure": "a calculated one from the Materials Project"}, "ground_state": {"method": "r²SCAN", "program": "our DFT code", "energy_above_hull_meV_per_atom": 0, "magnetic_order": "none"}, "notes_on_the_results": {"notes": ["What a shell has below the lowest energy that is counted, as in the 2s bands of N, O and F, is left out, so its count can be short. That limit may run through a band here, so the marks and centres of Ga 4p may depend on it."]}, "run_times": {"this_property": ["Our DFT code, r²SCAN single point with density of states, 2 runs (24 atoms, 36 k-points, 324-point k-mesh for the density of states): 1.9 to 2.1 min each on 16 vCPUs (AMD EPYC).", "Of these, the runs added for the analysis of the shells (methods run: r²SCAN) used 34 vCPU-minutes.", "Of these, the runs added for the analysis of the band edges (methods run: r²SCAN) used 31 vCPU-minutes.", "A calculation may also rest on runs that weren't added for it."]}}